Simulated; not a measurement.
{"formula": "FeNi3", "space_group": "Imm2", "property": "Bader charges", "method": {"name": "r²SCAN, with Bader's analysis of the density", "program": "our DFT code", "known_error": "In our tests on over 100 crystals, our DFT code's and VASP's mean charges of an element differed by 0.01 e in the median, and by about 0.3 e at most, in perchlorates, where our DFT code's match a calculation with all the electrons."}, "notes": ["Sites are numbered by element in the order of the structure's list, and are given only where an element's atoms differ by 0.05 e or more.", "A Bader charge is not an oxidation state: in a salt it's usually smaller, and in an alloy it also counts how the atoms share the space.", "Our own script averages the atoms' charges, and gives any maximum of the density on a bond between two like atoms of a non-metal or metalloid to those atoms.", "Electrons between the atoms, as in an electride, count as an atom's unless the density has a maximum there.", "The remaining notes are on the crystal's structure and ground state.", "r²SCAN puts the magnetic metals Cr, Fe and Co too low in energy beside many of their compounds, so one that has been made can seem unstable, most of all where that element is among its competing phases.", "r²SCAN can give a metal moments that are too large, or that the real one lacks, and can choose the wrong order."], "values": {"mean_charges_e": {"Fe": 0.4, "Ni": -0.13}, "charges_of_unlike_sites_e": {"Ni1": -0.17, "Ni2": -0.11}, "mean_basin_volumes_Å3": {"Fe": 10.3, "Ni": 11.0}}, "structure": {"cell": {"a": 2.493, "b": 8.129, "c": 4.286}, "sites": [["Fe", "2a", 0, 0, 0], ["Ni", "2b", 0, 0.5, 0.0004], ["Ni", "4d", 0, 0.2496, 0.6646]], "relaxed_in": "r²SCAN", "starting_structure": "a calculated one from the Alexandria database"}, "ground_state": {"method": "r²SCAN", "program": "our DFT code", "energy_above_hull_meV_per_atom": 102, "magnetic_order": "ferromagnetic"}, "notes_on_the_results": {"notes": ["The remaining notes are on the crystal's structure and ground state.", "The crystal lies 102 meV per atom above another structure of this formula, a measured one (COD 9013941) in space group Pm-3m."]}, "run_times": {"this_property": ["Our DFT code, r²SCAN single point with Bader charges (4 atoms, 5,184 k-points, spin-polarised): 63 s on 16 vCPUs (AMD EPYC)."]}}